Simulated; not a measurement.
{"formula": "LiCeBr5", "space_group": "C2/c", "property": "Bader charges", "method": {"name": "r²SCAN+rVV10, with Bader's analysis of the density", "program": "our DFT code", "known_error": "In our tests on over 100 crystals, our DFT code's and VASP's mean charges of an element differed by 0.01 e in the median, and by about 0.3 e at most, in perchlorates, where our DFT code's match a calculation with all the electrons."}, "notes": ["A Bader charge is not an oxidation state: in a salt it's usually smaller, and in an alloy it also counts how the atoms share the space.", "Our own script averages the atoms' charges, and gives any maximum of the density on a bond between two like atoms of a non-metal or metalloid to those atoms.", "The remaining notes are on the crystal's structure and ground state.", "r²SCAN leaves the 4f electron of trivalent Ce at the Fermi level, which can make an insulator a metal. A partly filled 4f shell has several states in r²SCAN, and a calculation can end in one that is up to 0.1 eV per atom above the lowest.", "The gap of a halide in r²SCAN+rVV10 is typically 25 to 35% too narrow, by our tests."], "caution": "The crystal's structure or ground state is in some doubt; see the notes after the results.", "structure": {"cell": {"a": 10.678, "b": 9.278, "c": 10.725, "beta": 116.97}, "sites": [["Li", "4e", 0, 0.1361, 0.25], ["Ce", "4c", 0.25, 0.25, 0], ["Br", "4e", 0, 0.6846, 0.25], ["Br", "8f", 0.1122, 0.3193, 0.1541], ["Br", "8f", 0.1754, 0.0358, 0.4836]], "relaxed_in": "r²SCAN+rVV10", "starting_structure": "a calculated one from the Alexandria database"}, "values": {"mean_charges_e": {"Li": 0.9, "Ce": 2.06, "Br": -0.59}, "mean_basin_volumes_Å3": {"Li": 4.1, "Ce": 18.9, "Br": 41.8}}, "ground_state": {"method": "r²SCAN+rVV10", "program": "our DFT code", "energy_above_hull_meV_per_atom": 71, "magnetic_order": "none"}, "notes_on_the_results": {"notes": ["The basins leave out 2% of the cell, where the density is under 0.001 electrons per bohr³.", "The remaining notes are on the crystal's structure and ground state.", "Its Ce comes out tetravalent, with no moment, which is doubtful in a compound without N, O, F or Cl: in our tests Ce was trivalent in all 30 such compounds that had a gap and a measured structure, though most of their formulas ask for that. So the real crystal, if it exists, may have moments on Ce, and then a narrower gap or none, whatever the method's usual error."]}, "run_times": {"this_property": ["Our DFT code, r²SCAN+rVV10 single point with Bader charges (14 atoms, 98 k-points): 27 s on 16 vCPUs (AMD EPYC)."]}}